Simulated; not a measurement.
{"formula": "In2USnO8", "space_group": "Cmmm", "property": "relaxed structure and formation energy", "method": {"name": "r²SCAN", "program": "dft", "known_error": "On compounds of Pa to Cm in our tests, with or without rVV10, it missed over 50 measured formation enthalpies by 0.07 to 0.08 eV per atom and 147 volumes by 2.2% on average. Its competing phases and elements may have used any of our builds. Put on one zero, their energies agreed within 0.13 meV per atom in nine of ten, but about one magnetic run in fifty ended in another state."}, "notes": ["A learned potential took the relaxation's first steps, and DFT finished it. No distortion of lower symmetry was looked for, except any that an order of spins or orbitals brings, so the crystal may be unstable against one.", "The values with spin–orbit coupling rest on a further run, with no atom moved. All the others leave it out. With Pa to Cm we haven't tested the coupling's effect on the formation energy against measurement, and it can differ much between functionals and between programs.", "The hull is built from a list of measured and predicted phases of these elements, in the same method. Most of those were relaxed by a learned potential and then loosely by DFT, which in a few left the potential's cell as it was.", "In our tests the cohesive energies of Th to Cm missed by up to 1 eV per atom.", "A label such as O1 counts that element's sites, in the structure's order.", "Our list of phases has no other structure of this formula, so none was compared.", "Uranium has no stable isotope, so this crystal is radioactive.", "Where empty 5f levels set the gap, that in r²SCAN can be far narrower than a hybrid functional's, and we haven't tested it against measurement.", "With spin–orbit coupling a gap in r²SCAN is usually too narrow, so it needn't be nearer the real one than the gap without."], "values": {"formation_energy_eV_per_atom": -2.285, "energy_above_hull_meV_per_atom": 34, "cohesive_energy_eV_per_atom": 5.31, "band_gap_eV": 1.98, "gap_is_direct": false, "least_direct_gap_eV": 2.05, "density_g_per_cm3": 7.51, "volume_Å3_per_atom": 13.15, "magnetic_order": "none", "formation_energy_with_spin_orbit_eV_per_atom": -2.304, "band_gap_with_spin_orbit_eV": 1.83, "least_direct_gap_with_spin_orbit_eV": 1.86, "dimensions_of_bonding": 3, "is_polar": false, "nearest_neighbours_Å": {"Sn–O": 2.0, "U–O": 2.04, "In–O": 2.12}, "neighbours": {"In": "6 O (2 at 2.12, 2 at 2.18 and 2 at 2.19 Å) [InO₆ octahedron, angles 76 to 101°]", "U": "6 O (2 at 2.04 and 4 at 2.12 Å) [UO₆ octahedron, angles 77 to 103°]", "Sn": "6 O (2 at 2.00 and 4 at 2.13 Å) [SnO₆ octahedron, angles 77 to 103°]", "O1": "1 U at 2.04 Å and 2 In at 2.19 Å", "O2": "1 Sn at 2.00 Å and 2 In at 2.12 Å", "O3": "1 U at 2.12 Å, 1 Sn at 2.13 Å and 1 In at 2.18 Å"}, "shortest_distances_of_other_pairs_Å": {"In–In": 3.2, "U–Sn": 3.33, "In–Sn": 3.75, "In–U": 3.81}, "lowest_mixture_of_other_formulas": [{"formula": "In2O3", "space_group": "Ia-3", "share_of_atoms": 0.417, "formation_energy_eV_per_atom": -1.851, "structure_is_from": "the Materials Project"}, {"formula": "UO3", "space_group": "I4/mmm", "share_of_atoms": 0.333, "formation_energy_eV_per_atom": -3.24, "structure_is_from": "our own calculations"}, {"formula": "SnO2", "space_group": "P4_2/mnm", "share_of_atoms": 0.25, "formation_energy_eV_per_atom": -1.869, "structure_is_from": "the Materials Project"}], "energy_above_that_mixture_meV_per_atom": 34}, "structure": {"cell": {"a": 6.782, "b": 6.997, "c": 6.653}, "sites": [["In", "4k", 0, 0, 0.2596], ["U", "2b", 0.5, 0, 0], ["Sn", "2c", 0.5, 0, 0.5], ["O", "4g", 0.1989, 0, 0], ["O", "4h", 0.2054, 0, 0.5], ["O", "8n", 0, 0.3116, 0.2488]], "relaxed_in": "r²SCAN", "before_relaxation": {"source": "a calculated one from the Alexandria database", "space_group": "Cmmm", "cell": {"a": 6.867, "b": 7.113, "c": 6.704}, "sites": [["In", "4k", 0, 0, 0.2584], ["U", "2b", 0.5, 0, 0], ["Sn", "2c", 0.5, 0, 0.5], ["O", "4g", 0.1994, 0, 0], ["O", "4h", 0.2049, 0, 0.5], ["O", "8n", 0, 0.3124, 0.2465]]}}, "notes_on_the_results": {"notes": ["Through its 6 O, In shares edges with 2 In, and corners with 4 U and 4 Sn. Through its 6 O, U shares edges with 2 Sn, and corners with 8 In. Through its 6 O, Sn shares edges with 2 U, and corners with 8 In.", "The formation energy is relative to tetragonal In, α-U, grey Sn and O₂ molecules.", "No moments survive from a start with parallel spins.", "The band gap is indirect, from Γ to the zone-boundary point k = (0, 1, 0). The least direct gap lies at Γ. Here k is in the reciprocal axes of the conventional cell."]}, "run_times": {"relaxation_and_ground_state": ["The learned potential PET-OMat, first guess at the structure, which DFT may not use (12 atoms): 11 s on 4 vCPUs (Intel Xeon).", "r²SCAN single point, 3 runs (12 atoms): from 4 s (32 k-points) to 26 s (256 k-points) on 4 vCPUs (Intel Xeon), summing to 39 s.", "r²SCAN relaxation (12 atoms, 72 k-points, 7 steps): 37 s on 4 vCPUs (Intel Xeon).", "r²SCAN single point with band energies, 3 runs (12 atoms, 72 k-points): from 6 s (bands at 10 k-points) to 29 s (bands at 91 k-points) on 4 vCPUs (Intel Xeon), summing to 50 s.", "r²SCAN+SOC single point with band energies, 2 runs (12 atoms, 32 k-points): 5 s (bands at 13 k-points) and 5 s (with a search for the band edges over many further k-points) on 16 vCPUs (Intel Xeon).", "Together these used 12 vCPU-minutes."]}}